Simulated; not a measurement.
{"formula": "BaSe2S", "space_group": "P-42_1m", "property": "lattice thermal conductivity", "of": {"temperature_K": 300}, "method": {"name": "the phonons' Boltzmann equation with three-phonon, four-phonon and isotope scattering, and wave-like tunnelling between branches, on forces from r²SCAN+rVV10", "program": "The DFT code, phono3py 4.13 and FourPhonon 1.3, with our own scripts for the force constants", "known_error": "In our test of r²SCAN near 300 K on 44 crystals that are bonded in three dimensions, it lay typically 13% above single crystals' measured values and 50% above polycrystals', and one in ten was off by a factor of 2."}, "notes": ["The crystal is taken as perfectly ordered, and any mixing of its elements on one kind of site, as in a solid solution, would usually lower the conductivity, and greatly if their masses differ widely.", "The conductivity is a mean over directions, for the perfect lattice as it is at 0 K, whether or not that survives to this temperature.", "The force constants were fitted to the forces in 140 randomly displaced supercells, with Born charges found by perturbation theory with r²SCAN.", "The strongest bonds set the cubic forces' share, which says little of a loosely held atom.", "The carriers' medians are weighted by the heat that each mode carries, and that of the free path needn't be the product of the other two. These medians follow whichever modes still carry the heat, so more scattering can raise them.", "Branches are counted from the lowest at each wavevector.", "The phonons' mesh has 1,377 wavevectors, and a listed mode's share of the heat is that of all its equivalent wavevectors together. The modes nearest Γ also stand for the longer waves that the mesh misses, so their shares, and those of the lowest frequencies, depend on the mesh.", "Tunnelling between branches is in the conductivity, and is left out of the shares of the heat and of the medians.", "Wavevectors q are in the reciprocal axes of the conventional cell.", "The remaining notes are on the crystal's structure and ground state.", "The gap in r²SCAN+rVV10 is typically 20 to 30% too narrow, by our tests."], "caution": "Some of these results are doubtful; see the notes after them.", "values": {"conductivity_W_per_m_K": 1.4, "conductivity_by_axis_W_per_m_K": {"a": 1.4, "b": 1.4, "c": 1.3}, "isotopically_pure_conductivity_W_per_m_K": 1.4, "conductivity_in_100_nm_grains_W_per_m_K": 1.1, "frequency_below_which_heat_is_carried_in_100_nm_grains_cm-1": {"50%": 44, "90%": 91}, "percent_of_heat_by_the_lowest_three_branches_in_100_nm_grains": 71, "lattice_thermal_diffusivity_mm2_per_s": 0.95, "isochoric_heat_capacity_MJ_per_m3_K": 1.43, "heat_carriers": {"median_free_path_nm": 14, "median_speed_km_per_s": 1.9, "median_lifetime_ps": 6.7, "percent_of_heat_capacity_that_carries_half_the_heat": 1.3}, "frequency_below_which_heat_is_carried_cm-1": {"50%": 39, "90%": 81}, "percent_of_heat_by_frequency_cm-1": {"0 to 20": 22, "20 to 40": 29, "40 to 60": 29, "60 to 80": 9, "80 to 100": 5, "100 to 120": 3, "over 120": 2}, "percent_of_heat_by_branch": {"1": 23, "2": 22, "3": 31, "4": 6, "5": 2, "6": 2, "7 to 24": 13}, "modes_that_carry_the_most_heat": [{"branch": 3, "at": "q = (1/9, 0, 0)", "equivalent_wavevectors": 4, "frequency_cm-1": 17, "speed_km_per_s": 3.3, "lifetime_ps": 59, "percent_of_heat": 5.5}, {"branch": 1, "at": "q = (1/9, 0, 1/17)", "equivalent_wavevectors": 8, "frequency_cm-1": 13, "speed_km_per_s": 1.8, "lifetime_ps": 81, "percent_of_heat": 3.7}, {"branch": 3, "at": "q = (0, 0, 1/17)", "equivalent_wavevectors": 2, "frequency_cm-1": 16, "speed_km_per_s": 3.5, "lifetime_ps": 71, "percent_of_heat": 3.0}, {"branch": 3, "at": "q = (2/9, 1/9, 1/17)", "equivalent_wavevectors": 16, "frequency_cm-1": 46, "speed_km_per_s": 3.4, "lifetime_ps": 8.5, "percent_of_heat": 2.0}, {"branch": 2, "at": "q = (1/9, 0, 0)", "equivalent_wavevectors": 4, "frequency_cm-1": 14, "speed_km_per_s": 2.6, "lifetime_ps": 34, "percent_of_heat": 2.0}, {"branch": 3, "at": "q = (1/9, 1/9, 0)", "equivalent_wavevectors": 4, "frequency_cm-1": 29, "speed_km_per_s": 3.9, "lifetime_ps": 18, "percent_of_heat": 1.9}, {"branch": 2, "at": "q = (1/9, 0, 1/17)", "equivalent_wavevectors": 8, "frequency_cm-1": 17, "speed_km_per_s": 2.5, "lifetime_ps": 21, "percent_of_heat": 1.7}, {"branch": 3, "at": "q = (1/9, 0, 1/17)", "equivalent_wavevectors": 8, "frequency_cm-1": 25, "speed_km_per_s": 3.5, "lifetime_ps": 9.6, "percent_of_heat": 1.6}], "heat_capacity_weighted_anharmonic_linewidth_percent_of_frequency": 3.0, "cubic_forces_at_classical_thermal_displacements_percent_of_harmonic": 22, "four_phonon_percent_of_heat_carrying_phonons_scattering": 10, "tunnelling_percent_of_conductivity": 7}, "structure": {"cell": {"a": 7.139, "c": 4.301}, "sites": [["Ba", "2a", 0, 0, 0], ["Se", "4e", 0.1872, 0.6872, 0.4787], ["S", "2c", 0, 0.5, 0.1984]], "relaxed_in": "r²SCAN+rVV10", "starting_structure": "a calculated one from the Open Quantum Materials Database"}, "ground_state": {"method": "r²SCAN+rVV10", "program": "dft", "energy_above_hull_meV_per_atom": 52, "magnetic_order": "none"}, "notes_on_the_results": {"notes": ["The conductivity would be 11% higher without four-phonon scattering, and unchanged in the relaxation-time approximation.", "Our own correction for the longest sound waves, which phono3py's mesh samples poorly, gives 10% of the conductivity.", "The grains' walls are taken to scatter every phonon. The conductivity in grains includes 0.10 W/(m K) of tunnelling, which was calculated again with the walls' scattering added to the modes' widths.", "Tunnelling isn't calculated again for the mean values without four-phonon scattering and with one isotope of each element, but is held at 0.10 W/(m K).", "By the fitted force constants, the lowest optical mode at Γ is 66 cm⁻¹, moving the atoms mostly perpendicular to c, with 49% of its kinetic energy on Se, 40% on Ba and 11% on S; and the lowest mode of the waves that double the cell, at M, is 27 cm⁻¹, moving the atoms mostly perpendicular to c, with 73% of its kinetic energy on Ba and 27% on Se. Under 40 cm⁻¹ the fit can be off by tens of cm⁻¹, and can hide a weak instability. A mode can be low because its atoms are heavy, so these shares needn't show which atom is held most loosely.", "A separate calculation of its harmonic spectrum, by frozen waves, found no imaginary mode at its own wavevectors."]}, "run_times": {"this_property": ["Drawing of randomly displaced supercells: 1 s on 4 vCPUs (AMD EPYC).", "r²SCAN+rVV10 single point, 126 runs: from 5 s (32 atoms, 2×2×2 k-mesh) to 21 s (40 atoms, 18 k-points) on 16 vCPUs (AMD EPYC), summing to 23 min.", "r²SCAN+rVV10 single point, 18 runs (24 atoms): from 12 s to 16 s (both of those: 8 k-points) on 4 vCPUs (AMD EPYC), summing to 4.2 min.", "r²SCAN DFPT permittivity and Born charges with their ground state (8 atoms, 90 k-points, further k-points of its own for the field's response): 25 s on 16 vCPUs (AMD EPYC).", "phono3py and FourPhonon, phonon Boltzmann transport with three-phonon scattering and randomly sampled four-phonon processes, after a fit of force constants to given forces (8 atoms, 1,377 three-phonon q-points): 2.8 min on 16 vCPUs (AMD EPYC).", "Together these used 7.2 vCPU-hours."]}}